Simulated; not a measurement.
{"formula": "AuGeSi", "space_group": "Amm2", "property": "relaxed structure and formation energy", "method": {"name": "r²SCAN", "program": "our DFT code", "known_error": "On alloys and other crystals with few anions or none in our tests, it missed measured formation enthalpies by 0.05 eV per atom and volumes by 1.5% on average. Its competing phases and elements may have used any of our builds. Put on one zero, their energies agreed within 0.13 meV per atom in nine of ten, but about one magnetic run in fifty ended in another state."}, "notes": ["The values with spin–orbit coupling rest on a further run, with no atom moved. All the others leave it out. In our tests on six compounds, our DFT code and VASP differed by 0.01 eV per atom on average in the coupling's effect on the formation energy.", "The hull is built from a list of measured and predicted phases of these elements, in the same method. Most of those were relaxed by a learned potential and then loosely by DFT, which in a few left the potential's cell as it was.", "In our tests the cohesive energies of 22 transition metals missed by 0.4 eV per atom on average, and a compound carries its elements' errors in proportion.", "The states at the Fermi level are averaged over about 0.1 eV.", "The formation energy is relative to fcc Au, diamond Ge and diamond Si.", "Our list of phases has no other structure of this formula, so none was compared."], "values": {"formation_energy_eV_per_atom": 0.076, "energy_above_hull_meV_per_atom": 84, "cohesive_energy_eV_per_atom": 3.91, "band_gap_eV": 0.0, "states_at_fermi_level_per_eV_per_atom": 0.16, "unenhanced_sommerfeld_coefficient_mJ_per_K2_per_mol_of_atoms": 0.38, "density_g_per_cm3": 7.68, "volume_Å3_per_atom": 21.46, "magnetic_order": "none", "formation_energy_with_spin_orbit_eV_per_atom": 0.065, "band_gap_with_spin_orbit_eV": 0.0, "states_at_fermi_level_with_spin_orbit_per_eV_per_atom": 0.16, "dimensions_of_bonding": 3, "is_polar": true, "nearest_neighbours_Å": {"Ge–Si": 2.38, "Au–Si": 2.42}, "neighbours": {"Au": "2 Si at 2.42 Å and 2 Ge at 2.57 Å", "Ge": "2 Si at 2.38 Å and 2 Au at 2.57 Å", "Si": "2 Ge at 2.38 Å and 2 Au at 2.42 Å"}, "shortest_distances_of_other_pairs_Å": {"Au–Au": 3.16, "Ge–Ge": 3.16, "Si–Si": 3.16}, "lowest_mixture_of_other_formulas": [{"formula": "Au4Si", "space_group": "I-42m", "share_of_atoms": 0.417, "formation_energy_eV_per_atom": -0.019, "structure_is_from": "OQMD"}, {"formula": "Ge", "share_of_atoms": 0.333}, {"formula": "Si", "share_of_atoms": 0.25}], "energy_above_that_mixture_meV_per_atom": 84}, "structure": {"cell": {"a": 3.163, "b": 3.895, "c": 10.451}, "sites": [["Au", "2a", 0, 0, 0], ["Ge", "2b", 0.5, 0, 0.1932], ["Si", "2b", 0.5, 0, 0.8243]], "relaxed_in": "r²SCAN", "before_relaxation": {"source": "a calculated one from the Alexandria database", "space_group": "Amm2", "cell": {"a": 3.171, "b": 3.942, "c": 10.594}, "sites": [["Au", "2a", 0, 0, 0], ["Ge", "2b", 0.5, 0, 0.1941], ["Si", "2b", 0.5, 0, 0.8238]]}}, "notes_on_the_results": {"notes": ["DFT reaches this structure both by itself and after a learned potential has taken the relaxation's first steps. No distortion of lower symmetry was looked for, except any that an order of spins or orbitals brings, so the crystal may be unstable against one.", "No lower state came from starting with parallel spins."]}, "run_times": {"relaxation_and_ground_state": ["The learned potential PET-MAD, first guess at the structure, which DFT may not use (3 atoms): 16 s on 4 vCPUs (Intel Xeon).", "Our DFT code, r²SCAN single point, 5 runs (3 atoms): from 6 s (144 k-points, spin-polarised) to 8 s (480 k-points, spin-polarised, light settings) on 4 vCPUs (AMD EPYC), summing to 36 s.", "Our DFT code, r²SCAN relaxation, 3 runs (3 atoms): from 13 s (224 k-points, 6 steps) to 21 s (660 k-points, 8 steps) on 4 vCPUs (AMD EPYC), summing to 49 s.", "Our DFT code, r²SCAN relaxation (3 atoms, 3,234 k-points, 7 steps): 19 s on 16 vCPUs (AMD EPYC).", "Our DFT code, r²SCAN single point with band energies (3 atoms, 640 k-points, bands at 550 k-points): 13 s on 4 vCPUs (AMD EPYC).", "Our DFT code, r²SCAN single point with density of states (3 atoms, 2,304 k-points): 23 s on 4 vCPUs (AMD EPYC).", "Our DFT code, r²SCAN+SOC single point with density of states (3 atoms, 2,304 k-points): 24 s on 16 vCPUs (AMD EPYC).", "Together these used 21 vCPU-minutes."]}}